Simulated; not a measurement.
{"formula": "Mg(NH3)2Cl2", "space_group": "Imma", "property": "effective masses", "method": {"name": "r²SCAN+rVV10 without spin–orbit coupling or phonons, as the bare bands' conductivity masses, averaged over each edge's carriers at 300 K", "program": "The DFT code and BoltzTraP2 26.3.1", "known_error": "In our tests against HSE06 with spin–orbit coupling, r²SCAN's mean masses were 8% off for the electrons of 12 semiconductors and 13% off for the holes of nine, which were mostly too light."}, "notes": ["A carrier's mass is the harmonic mean over directions.", "The distance to the next band is the least at one k-point, among the states within 0.1 eV of the edge.", "The remaining notes are on the crystal's structure and ground state.", "The gap in r²SCAN+rVV10 is typically 20 to 30% too narrow, by our tests."], "caution": "The crystal's structure or ground state is in some doubt; see the notes after the results.", "values": {"electron_mass_mₑ": 0.42, "electron_masses_by_direction_mₑ": {"along c": 0.41, "along b": 0.42, "along a": 0.43}, "electron_density_of_states_mass_mₑ": 0.42, "effective_density_of_conduction_states_at_300_K_per_cm3": 6.7e+18, "conduction_bottom_at": "Γ", "distance_to_the_next_conduction_band_eV": 1.66, "hole_mass_mₑ": 1.4, "hole_masses_by_direction_mₑ": {"along b": 0.72, "along c": 2.4, "along a": 3.0}, "hole_density_of_states_mass_mₑ": 1.6, "effective_density_of_valence_states_at_300_K_per_cm3": 5.1e+19, "valence_top_at": "Γ", "distance_to_the_next_valence_band_eV": 0.35}, "structure": {"cell": {"a": 7.427, "b": 8.054, "c": 8.089}, "sites": [["Mg", "4e", 0, 0.25, 0.2452], ["N", "8h", 0, 0.0158, 0.7642], ["H", "8h", 0, 0.0728, 0.6518], ["H", "16j", 0.1083, 0.0618, 0.8267], ["Cl", "8i", 0.2423, 0.25, 0.4657]], "relaxed_in": "r²SCAN+rVV10", "starting_structure": "a calculated one from the Materials Project"}, "ground_state": {"method": "r²SCAN+rVV10", "program": "dft", "energy_above_hull_meV_per_atom": 0, "magnetic_order": "none"}, "notes_on_the_results": {"notes": ["The remaining notes are on the crystal's structure and ground state.", "Learned potentials relaxed some other structures of this formula and put them higher, and DFT didn't calculate them, so one may still be lower."]}, "run_times": {"this_property": ["r²SCAN+rVV10 single point with band energies, 6 runs (22 atoms, 45 k-points): from 6 s (bands at 31 k-points) to 16 s (bands at 320 k-points) on 16 vCPUs (AMD EPYC), summing to 61 s.", "BoltzTraP2, band interpolation and Boltzmann transport (22 atoms, 3 bands, 364 irreducible k-points): 14 s on 4 vCPUs (AMD EPYC).", "Together these used 17 vCPU-minutes."]}}